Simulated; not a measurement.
{"formula": "Y3Ag3SnSe8", "space_group": "R-3m", "property": "band gap", "method": {"name": "HSE06, without phonons or spin–orbit coupling, but for the values that name the coupling", "program": "dft", "known_error": "In our tests on 80 compounds of Cu or Ag, HSE06 missed the measured gap by 0.35 eV on average, and was usually too narrow."}, "notes": ["The change that spin–orbit coupling makes to the gap is from HSE06 made self-consistent with it.", "Coordinates of k are in the reciprocal axes of the conventional cell.", "The remaining notes are on the crystal's structure and ground state.", "r²SCAN+rVV10 puts Cu's and Ag's filled d levels too high, so such a compound's gap is typically 0.6 to 1.1 eV too narrow, and can close."], "values": {"band_gap_eV": 0.42, "gap_type": "indirect", "valence_top_at": "zone-boundary point k = (0.5, 0, 0.5)", "conduction_bottom_at": "Γ", "least_direct_gap_eV": 0.78, "least_direct_gap_at": "zone-boundary point k = (0, 0, 1.5)", "band_gap_with_spin_orbit_eV": 0.37, "least_direct_gap_with_spin_orbit_eV": 0.67}, "structure": {"cell": {"a": 8.157, "c": 19.502}, "sites": [["Ag", "9d", 0.5, 0, 0.5], ["Y", "9e", 0.5, 0, 0], ["Sn", "3a", 0, 0, 0], ["Se", "6c", 0, 0, 0.2526], ["Se", "18h", 0.1586, 0.8414, 0.0807]], "relaxed_in": "r²SCAN+rVV10", "starting_structure": "a calculated one from the Alexandria database"}, "ground_state": {"method": "r²SCAN+rVV10", "program": "dft", "energy_above_hull_meV_per_atom": 52, "band_gap_eV": 0.0, "band_gap_with_spin_orbit_eV": 0.0, "magnetic_order": "none"}, "run_times": {"this_property": ["HSE06 single point with band energies, 8 runs (15 atoms): from 28 s (16 k-points, bands at 3 k-points) to 60 s (50 k-points, bands at 4 k-points) on 16 vCPUs (AMD EPYC), summing to 6.0 min.", "HSE06 single point, 3 runs (15 atoms): from 16 s (16 k-points) to 28 s (50 k-points) on 16 vCPUs (AMD EPYC), summing to 67 s.", "HSE06+SOC single point with band energies, 2 runs (15 atoms, 3×3×3 k-mesh): 5.2 min (bands at 2 k-points) and 6.4 min (bands at 3 k-points) on 16 vCPUs (AMD EPYC).", "Together these used 5.0 vCPU-hours."]}}